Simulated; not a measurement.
{"formula": "MgBeTe2", "space_group": "Pmn2_1", "property": "Seebeck coefficient against doping and temperature", "of": {"carriers": "holes"}, "method": {"name": "Boltzmann equation at a constant relaxation time, on r²SCAN's bands with spin–orbit coupling and without rVV10", "program": "The DFT code and BoltzTraP2 26.3.1", "known_error": "In our only tests with gaps over 1 eV in r²SCAN, on three oxides and TiCoSb, whose gaps reach 2.2 eV, it fell short of all 14 measured coefficients, typically by a third. Our checks add no k-points between the lines that a note describes, so a value can occasionally be off by several times what they show, above all where many bands cross near an edge, as in a supercell."}, "notes": ["Each mass is that of one parabolic band with as many holes and the same conductivity or Seebeck coefficient.", "The values without an axis are for grains of all orientations side by side.", "While one sign of carrier conducts, the coefficient depends on how the relaxation time changes with energy, and not on its length. The second set of values has scattering in proportion to the density of states, which in doped crystals missed measurements by more, nearly always falling short, and sometimes had the wrong sign.", "Doping only moves the Fermi level in the static crystal's bands, which is crude at 10²¹ per cm³. Phonon drag and polarons are left out, and whether the crystal can be so doped or so heated isn't calculated.", "The remaining notes are on the crystal's structure and ground state.", "The gap in r²SCAN+rVV10 is typically 20 to 30% too narrow, by our tests.", "With spin–orbit coupling a gap in r²SCAN+rVV10 is usually too narrow, so it needn't be nearer the real one than the gap without."], "values": {"net_doping_per_cm3": [1e+18, 1e+19, 1e+20, 1e+21], "seebeck_coefficient_microvolt_per_K": {"300 K": [423, 234, 98, 34], "600 K": [548, 353, 183, 69], "900 K": [624, 427, 243, 100]}, "seebeck_coefficient_with_scattering_by_density_of_states_microvolt_per_K": {"300 K": [351, 164, 35, 15], "600 K": [456, 262, 95, 27], "900 K": [526, 330, 149, 40]}, "seebeck_coefficient_by_axis_microvolt_per_K": {"a": {"300 K": [421, 231, 90, 32], "600 K": [538, 343, 172, 66], "900 K": [614, 418, 234, 100]}, "b": {"300 K": [432, 246, 117, 42], "600 K": [571, 376, 204, 77], "900 K": [646, 449, 262, 108]}, "c": {"300 K": [424, 237, 110, 35], "600 K": [560, 365, 195, 67], "900 K": [634, 437, 250, 93]}}, "conductivity_over_relaxation_time_1e18_per_ohm_m_s": {"300 K": [0.055, 0.53, 4.2, 29], "600 K": [0.043, 0.42, 3.8, 28], "900 K": [0.036, 0.36, 3.4, 26]}, "conductivity_over_relaxation_time_by_axis_1e18_per_ohm_m_s": {"a": {"300 K": [0.11, 1.0, 7.8, 46], "600 K": [0.08, 0.79, 6.8, 44], "900 K": [0.064, 0.64, 5.9, 43]}, "b": {"300 K": [0.019, 0.18, 1.6, 15], "600 K": [0.017, 0.17, 1.6, 14], "900 K": [0.016, 0.16, 1.6, 14]}, "c": {"300 K": [0.039, 0.37, 3.1, 25], "600 K": [0.032, 0.32, 3.0, 24], "900 K": [0.029, 0.29, 2.8, 22]}}, "fermi_level_below_the_valence_band_top_eV": {"300 K": [-0.06, 0.0, 0.11, 0.34], "600 K": [-0.19, -0.07, 0.07, 0.33], "900 K": [-0.35, -0.17, 0.02, 0.31]}, "conductivity_mass_in_electron_masses": {"300 K": [0.51, 0.53, 0.67, 0.99], "600 K": [0.65, 0.66, 0.74, 1.0], "900 K": [0.78, 0.78, 0.83, 1.1]}, "seebeck_mass_in_electron_masses": {"300 K": [0.58, 0.6, 0.76, 1.1], "600 K": [0.76, 0.77, 0.89, 1.2], "900 K": [0.92, 0.93, 0.99, 1.2]}, "highest_power_factor_over_relaxation_time_1e10_W_per_m_K2_s": {"300 K": 5.0, "600 K": 15, "900 K": 28}, "doping_at_that_power_factor_per_cm3": {"300 K": 4e+20, "600 K": 4e+20, "900 K": 5e+20}, "seebeck_coefficient_at_that_power_factor_microvolt_per_K": {"300 K": 63, "600 K": 110, "900 K": 133}, "with_a_coefficient_of_at_least_100_microvolt_per_K": {"highest_power_factor_over_relaxation_time_1e10_W_per_m_K2_s": {"300 K": 4.0}, "doping_at_that_power_factor_per_cm3": {"300 K": 9e+19}, "seebeck_coefficient_at_that_power_factor_microvolt_per_K": {"300 K": 101}}, "gap_of_these_bands_eV": 2.19}, "structure": {"cell": {"a": 4.21, "b": 8.663, "c": 6.021}, "sites": [["Mg", "2a", 0, 0.1397, 0], ["Be", "2a", 0, 0.6099, 0.0027], ["Te", "2a", 0, 0.3987, 0.2755], ["Te", "2a", 0, 0.8535, 0.2079]], "relaxed_in": "r²SCAN+rVV10", "starting_structure": "a calculated one from the Alexandria database"}, "ground_state": {"method": "r²SCAN+rVV10", "program": "dft", "energy_above_hull_meV_per_atom": 49, "magnetic_order": "none"}, "notes_on_the_results": {"notes": ["The bands have a gap of 2.19 eV, against a gap of 2.41 eV without spin–orbit coupling.", "Within 0.3 eV of their top, the valence bands have maxima at Γ (one valley) and at Γ (one valley, 0.15 eV lower).", "The sums count the calculated bands' states within 1.2 eV of the band edges, with BoltzTraP2's limit on the Fermi function's argument (fd._FD_XMAX) set to 60. For the second set, our script finds the mean squared velocity at each energy in bins of 0.005 meV, on up to eight randomly shifted k-meshes.", "BoltzTraP2 interpolated the bands from 511 k-points that symmetry leaves distinct, and misses further points near the edges by about 1 meV. The crystal's lattice planes lie up to 8.7 Å apart, so each k-point near a band edge was put on a line of 12 across the zone, at right angles to those planes. As a check, the sums were repeated with lines of half as many, and with a Fourier series that is smoother from one line to the next, each time with other random shifts. That changes the given tables of Seebeck coefficients and conductivities by 1% or less, with a coefficient's size taken as at least 86 μV/K and at most 500.", "The highest power factor is sought among the dopings of 10¹⁷ to 10²¹ per cm³ that give the coefficient the carriers' own sign, and leave the Fermi level within 0.5 eV of the gap. At 300 K its coefficient is under 100 μV/K in size, so the carriers' own conduction of heat would leave a poor thermoelectric."]}, "run_times": {"this_property": ["r²SCAN single point, 2 runs (8 atoms): 6 s (54 k-points) and 12 s (180 k-points) on 4 vCPUs (AMD EPYC).", "r²SCAN single point with band energies, 2 runs (8 atoms, 54 k-points): 7 s (bands at 4 k-points) and 20 s (bands at 70 k-points) on 4 vCPUs (AMD EPYC).", "r²SCAN+SOC single point with band energies, 4 runs (8 atoms, 54 k-points): from 8 s (bands at 9 k-points) to 22 s (bands at 86 k-points) on 16 vCPUs (AMD EPYC), summing to 68 s.", "r²SCAN+SOC single point with band energies, 2 runs (8 atoms, 54 k-points): 3.2 min (bands at 163 k-points) and 5.2 min (bands at 164 k-points) on 4 vCPUs (Intel Xeon).", "BoltzTraP2, band interpolation and Boltzmann transport, 3 runs (8 atoms, 18 bands): from 26 s (511 irreducible k-points) to 38 s (370 irreducible k-points) on 4 vCPUs (AMD EPYC), summing to 1.7 min.", "BoltzTraP2, band interpolation and search for valleys (8 atoms, 18 bands, 190 irreducible k-points): 8 s on 4 vCPUs (AMD EPYC).", "Together these used 62 vCPU-minutes."]}}